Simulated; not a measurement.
{"property": "adsorption energy", "adsorbate": "AlMe3", "adsorbate_name": "trimethylaluminium", "adsorbate_formula": "C3H9Al", "surface": "bare TiN(100)", "series": ["Adsorption of the methylaluminium chlorides on bare TiN(100), changing the number of Cl", "Adsorption of compounds of Al on bare TiN(100), changing the ligands", "Adsorption of the compounds MMe3 on bare TiN(100), changing the central atom M", "Adsorption of AlMe3 on the bare (100) faces of cubic nitrides and carbides, changing the compound", "Adsorption of AlMe3 on the metals, nitrides and oxides that meet in selective deposition, changing the surface"], "definition": "The energy of the slab with one adsorbate, less those of the relaxed clean slab and the free adsorbate, so that a negative one means binding. It has no zero-point, thermal or spin–orbit term.", "method": "Plane-wave PAW DFT, with a dipole correction and Gaussian smearing of 0.2 eV, extrapolated to none. r²SCAN+rVV10 relaxed the slabs at a cutoff of 570 eV with a shifted 2×2 mesh, and their energies are single points with a Γ-centred 3×3 mesh. rev-vdW-DF2 and vdW-DF2 each relaxed the lowest structure and its references again, with no search of its own (so a looser form may be lower in it) and with the slab scaled to its own lattice, at 510 eV (570 for vdW-DF2). The free adsorbate is in a box, at Γ with 0.01 eV of smearing, relaxed from a conformer that the learned potential OrbMol chose. The DFT code's cutoffs are the middle of a smooth edge, and its single points have its search for lower electronic states. The slab's runs have no spin.", "slab": "The slab was cut from the bulk crystal, with 4 atomic layers. The lowest 2 are held at the bulk's places. Its cell has 52 Ti and 52 N, and one adsorbate on one side, which is 0.86 per nm².", "search": "The learned potential PET-MAD with D3 and another learned potential proposed poses from 240 starts and 60 further moves. DFT took a few steps in 5 trials, and went on to relax 2. The search was for the whole molecule, and didn't look for its reactions, whose products may lie much lower. Starts were put in contact, so a barrier may lie between the gas and a structure here.", "known_errors": "Against 5 measured energies of small molecules on RuO₂, IrO₂ and TiN, r²SCAN+rVV10 failed our check. It missed them by 0.47 eV on average (41% of their mean), mostly binding too strongly. The other methods' errors in the energies were 31% in rev-vdW-DF2, 17% in vdW-DF2 and 36% in RPBE. None of those adsorbates had Al. Against the RPA on its own structures, on Cu, Ru, Mo and TiN, r²SCAN+rVV10 bound molecules more strongly by 0.42 eV on average (44%, in 38 cases), and atoms and radicals by 0.45 eV (12%, in 17). rev-vdW-DF2 did so by 21% and 13%. In 70 random cases, two searches that were at least as thorough as this one differed by over 0.05 eV in five (by up to 1.2 eV, or about 50%), and in a sixth only one of them found a minimum with the molecule whole. So a lower structure is missed in a few per cent or more. In 25 cases, 1.3 to 2 times the area moved the energy by 0.02 eV on average (1%), and 0.19 at most. On ten metallic faces two more held layers moved CO's and O's energies by 0.06 eV on average (2%), and by 0.13 at most. ", "notes": ["The energies count from a single molecule, but its vapour can be largely dimers or larger clusters, from which it would bind less strongly."], "adsorption_energy_eV": {"r²SCAN+rVV10": -2.15, "rev-vdW-DF2": -1.8, "vdW-DF2": -1.31}, "agreement": "The 3 functionals agree on the sign. They span 0.84 eV, or 39% of r²SCAN+rVV10's value.", "the_same_from_half_of_Al2Me6_eV": {"r²SCAN+rVV10": -1.59, "rev-vdW-DF2": -1.36, "vdW-DF2": -1.09}, "log10_of_the_desorption_rate_per_s": {"about": "Only an estimate, which takes the binding energy for the barrier. Its prefactor of 1e16 per second is assumed, and could be off by two or three powers of ten. Each 0.1 eV of error in the energy is about another, and r²SCAN+rVV10 mostly binds too strongly, so the true rate is probably higher, and may lie outside the range. A reaction may come first.", "150 °C": {"r²SCAN+rVV10": -10, "range_over_the_functionals": [-10, 0]}, "300 °C": {"r²SCAN+rVV10": -3, "range_over_the_functionals": [-3, 4]}}, "in_r²SCAN+rVV10": {"geometry": {"about": "A bond here is a distance within 0.4 Å of the sum of two covalent radii, or 0.3 Å with H.", "binding": "Its Al is bonded to 1 N of the surface; 2 of its C are each bonded to 1 Ti of the surface.", "bonds_to_the_surface": {"adsorbate Al (which had bonds to 3 C) to surface N (which had bonds to 5 Ti)": {"ang": [1.94], "bond_index_ICOBI": [0.58]}, "adsorbate C (which had bonds to 1 Al and 3 H) to surface Ti (which had 5 N among its neighbours)": {"ang": [2.61, 2.62], "bond_index_ICOBI": [0.15, 0.14]}}, "height_of_its_lowest_Al_over_the_outermost_N_and_Ti_ang": 2.07, "its_most_changed_bonds_free_and_adsorbed_ang": {"Al–C": [[1.953, 2.016], [1.953, 2.016], [1.953, 1.981]]}, "angles_free_and_adsorbed_deg": {"at its bonded Al": [[120.0, 120.0, 120.0], [109.5, 109.6, 109.9]]}, "largest_move_in_the_slab_but_for_H_ang": {"Ti": 0.1}, "shortest_distance_to_its_periodic_images_ang": 5.56}, "parts_of_the_energy_eV": {"straining_the_slab": 0.23, "straining_the_adsorbate": 0.76, "between_its_periodic_images_without_the_slab": 0.0, "joining_the_two_in_those_shapes": -3.14}, "rVV10's_term_within_the_whole_eV": -0.5, "bader_charges_e": {"net_on_the_adsorbate's_atoms": 0.03, "at_its_closest_bonds_before_and_after": {"adsorbate Al (which had bonds to 3 C)": [2.35, 2.41], "surface N (which had bonds to 5 Ti)": [-1.78, -2.04], "adsorbate C (which had bonds to 1 Al and 3 H)": [-0.75, -0.76], "surface Ti (which had 5 N among its neighbours)": [1.84, 1.85]}}, "dipole_of_the_free_adsorbate_debye": 0.0, "work_function_clean_and_covered_eV": [2.78, 3.08], "d_band_centre_of_the_clean_site_from_the_fermi_level_eV": {"Ti": 0.83}, "structure": {"about": "In Å, from the slab's nearest atom, with z along the outward normal.", "cell_ang": [[10.77, 0.0, 0.0], [0.0, 10.77, 0.0], [0.0, 0.0, 27.0]], "adsorbate": ["Al 0.23 -0.16 1.92", "C 0.19 -2.11 2.45", "H 0.77 -2.02 3.38", "H 0.62 -3.00 1.98", "H -0.84 -2.37 2.72", "C -1.24 0.81 2.82", "H -1.10 0.70 3.90", "H -2.25 0.42 2.60", "H -1.28 1.88 2.61", "C 2.01 0.64 2.45", "H 1.85 1.69 2.72", "H 2.15 0.08 3.38", "H 3.00 0.59 1.98"], "nearest_atoms_of_the_slab": ["N 0.00 0.00 0.00", "Ti 0.42 -2.15 -0.15", "Ti 2.15 0.43 -0.15", "N 0.84 -4.17 -0.09", "N 4.17 0.83 -0.09", "N 1.67 2.50 -0.10", "N -1.67 -2.50 -0.10", "Ti -2.13 -0.41 -0.22", "Ti -0.43 2.13 -0.22", "N -2.49 1.66 -0.11", "N 2.51 -1.67 -0.08", "Ti 2.92 -3.73 -0.23", "Ti 4.58 -1.26 -0.23", "Ti 3.74 2.92 -0.23", "Ti -1.25 -4.58 -0.23", "N -4.14 -0.83 -0.07", "N -0.83 4.14 -0.07", "Ti -4.56 1.25 -0.24", "Ti -2.90 3.72 -0.24"]}}, "as_the_other_functionals_relaxed_it": {"rev-vdW-DF2": {"lattice_longer_by_percent": 0.1, "bond_from_its_Al_to_N_ang": 1.96}, "vdW-DF2": {"lattice_longer_by_percent": 2.5, "bond_from_its_Al_to_N_ang": 2.0}}, "orbital_levels_from_the_vacuum_eV": {"about": "An empty level within 1.2 eV of the vacuum is left out.", "r²SCAN+rVV10": {"free_adsorbate": {"highest_filled": -6.51}}}, "runs_below": "They are those on the slab with its adsorbate, and any that ran out of memory. The references' had like inputs, and are left out with their warnings. The first steps were stopped after six on purpose, which the DFT code can call a failure.", "run_times": ["relaxations with a learned potential, and not DFT, 2 runs (117 atoms): 4 to 13 s each on one shared H100.", "anneals by molecular dynamics, and relaxations with a learned potential, and not DFT (117 atoms): 40 s on one shared H100.", "search for poses with the learned potential PET-MAD-S 1.6.0 and D3 (117 atoms): 903 s on 16 vCPUs (Intel Xeon).", "r²SCAN+rVV10 first steps from several poses in the DFT code, 2 runs (117 atoms): 195 to 1,261 s each on 8 vCPUs (AMD EPYC).", "r²SCAN+rVV10 relaxation (117 atoms): 432 s on 8 vCPUs (AMD EPYC).", "r²SCAN+rVV10 single point (117 atoms): 350 s on 16 vCPUs (AMD EPYC).", "run in the DFT code that needed more memory, 2 runs: 50 to 362 s each on 8 vCPUs (AMD EPYC).", "rev-vdW-DF2 relaxation (117 atoms): 129 s on 8 vCPUs (AMD EPYC).", "rev-vdW-DF2 single point (117 atoms): 62 s on 16 vCPUs (AMD EPYC).", "vdW-DF2 relaxation (117 atoms): 259 s on 8 vCPUs (AMD EPYC).", "vdW-DF2 single point (117 atoms): 96 s on 16 vCPUs (AMD EPYC)."]}